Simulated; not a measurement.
{"formula": "CoSn3", "space_group": "I4_1/acd", "property": "vacancy", "of": {"defect": "Sn vacancy", "site": ["Sn", "32g", 0.199, 0.0522, 0.0424], "charge": 0}, "method": {"name": "r²SCAN supercell, relaxed in a fixed cell", "program": "dft", "known_error": "In 25 pure metals the vacancy's energy was 0.3 eV from the measured one on average and up to 1.1 eV off; no alloy or metallic compound was checked, and of magnetic compounds only two oxides, whose O vacancies were 0.3 and 0.9 eV too high."}, "notes": ["It is in an antiferromagnetic supercell of 64 atoms that repeats every 8.9 Å.", "An element's sites are numbered in the order in which the structure lists them.", "The values leave out spin–orbit coupling.", "The remaining notes are on the crystal's structure and ground state.", "r²SCAN puts the magnetic metals Cr, Fe and Co too low in energy beside many of their compounds, so one that has been made can seem unstable, most of all where that element is among its competing phases. r²SCAN puts grey tin, the reference for Sn, about 0.1 eV per atom too far below white tin, the metal (against the real difference in Mehl et al., arXiv:2010.07168). So a metal's formation energy can be about 0.1 eV too high for each Sn atom, as our fit to measured intermetallics also finds, with a wide scatter. That changes its energy above the hull only where elemental Sn is a competing phase.", "r²SCAN can give a metal moments that are too large, or that the real one lacks, and can choose the wrong order."], "caution": "Some of these results are doubtful; see the notes after them.", "values": {"formation_energy_with_its_atom_put_in_its_element_eV": 0.96, "the_same_with_no_atom_moved_eV": 1.49, "element_as": "grey Sn (space group Fd-3m)", "change_of_net_moment_muB": 0.0}, "structure": {"origin_choice": 2, "cell": {"a": 6.268, "c": 34.27}, "sites": [["Co", "16d", 0, 0.25, 0.3355], ["Sn", "16f", 0.162, 0.412, 0.125], ["Sn", "32g", 0.199, 0.0522, 0.0424]], "relaxed_in": "r²SCAN", "starting_structure": "a calculated one from the Materials Project"}, "ground_state": {"method": "r²SCAN", "program": "dft", "energy_above_hull_meV_per_atom": 91, "magnetic_order": "antiferromagnetic"}, "notes_on_the_results": {"notes": ["Of the sites that DFT relaxed, the cheapest is Sn2.", "Relaxing moves the nearest atoms: 2 Co by 0.15 Å outwards on average; 6 Sn by 0.13 to 0.33 Å inwards.", "A learned potential (PET-OMat) gave DFT its first guesses, and found no other low minimum by pushing the atoms around this vacancy. From the undistorted crystal, DFT reached the same energy. Also relaxed: Sn1, 0.22 eV higher (its largest move is Sn's 0.49 Å). That comparison is only on the relaxation's coarser k-points.", "The crystal lies above a mixture that has elemental Sn, so Sn's chemical potential in it may be above the element's, which would raise the energy by as much."]}, "run_times": {"this_property": ["The learned potential PET-OMat, relaxations of a supercell with a vacancy (63 atoms, 2 defect positions): 66 s on 16 vCPUs (AMD EPYC).", "r²SCAN relaxation in a fixed cell, 5 runs (15 k-points, spin-polarised): from 2.9 min (63 atoms, 8 steps) to 6.8 min (63 atoms, 10 steps) on 16 vCPUs (AMD EPYC), summing to 27 min.", "r²SCAN single point, 6 runs (spin-polarised): from 24 s (32 atoms, 30 k-points) to 12 min (63 atoms, 100 k-points) on 16 vCPUs (AMD EPYC), summing to 30 min.", "Together these used 15 vCPU-hours.", "Its runs, timed or not, include those on the perfect crystal, but not any shared ones behind its element's energy."]}}